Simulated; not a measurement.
{"formula": "Sr2Fe2O5", "space_group": "Fmmm", "property": "band gap", "method": {"name": "HSE06, without phonons or spin–orbit coupling", "program": "dft", "known_error": "In our tests on 44 magnetic insulators of 3d metals, HSE06 missed the measured gap, mostly an edge of absorption, by 0.7 eV on average, and was usually too wide."}, "notes": ["Whether the gap is direct is judged in the zone of the magnetic cell, which is twice as large as the crystal's primitive cell and folds its bands.", "Excitations within a partly filled d shell can absorb light far below this gap.", "The remaining notes are on the crystal's structure and ground state.", "r²SCAN+U can choose the wrong magnetic order, or give one to a crystal that really has none."], "values": {"band_gap_eV": 3.12, "gap_type": "indirect", "least_direct_gap_eV": 3.31, "sizes_of_the_largest_moments_within_atomic_spheres_μB": {"Fe": 3.93, "O": 0.12}}, "measured": ["Measured on Sr2Fe2O5 (Ima2): band gap 2.0 eV (film, optical transmission edge).", "Measured on Sr2Fe2O5 (Pnma): ordered moment 4.5 μB (for Fe, 77 K)."], "structure": {"cell": {"a": 7.83, "b": 8.007, "c": 15.724}, "sites": [["Sr", "16m", 0, 0.2345, 0.143], ["Fe", "8d", 0.25, 0, 0.25], ["Fe", "8g", 0.3198, 0, 0], ["O", "8f", 0.25, 0.25, 0.25], ["O", "8h", 0, 0.3341, 0], ["O", "8i", 0, 0, 0.2581], ["O", "16n", 0.2274, 0, 0.1095]], "relaxed_in": "r²SCAN+U (U = 2.5 eV on Fe)", "starting_structure": "a calculated one from the Materials Project"}, "ground_state": {"method": "r²SCAN+U", "program": "dft", "energy_above_hull_meV_per_atom": 27, "band_gap_eV": 2.1, "magnetic_order": "antiferromagnetic"}, "notes_on_the_results": {"notes": ["The remaining notes are on the crystal's structure and ground state.", "The crystal's relaxation began in space group C2/m with 18 atoms in the primitive cell, and ended within 0.03 Å of the higher symmetry of space group Fmmm.", "The crystal lies 27 meV per atom above another structure of this formula, one from the Materials Project in space group Pbcm."]}, "run_times": {"this_property": ["HSE06 single point with band energies (36 atoms, 16 k-points, bands at 3 k-points, spin-polarised): 32 s on 32 vCPUs (AMD EPYC)."]}}